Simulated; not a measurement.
{"formula": "Ba2Au3Sn4Bi", "space_group": "P-4m2", "property": "Mössbauer parameters", "of": {"nucleus": "119Sn"}, "method": {"name": "r²SCAN", "program": "dft", "known_error": "In our tests its isomer shifts missed 27 measured ones by 0.12 mm/s on average, and its splittings were typically a quarter off, and too large for tin(II)."}, "notes": ["The parameters are for atoms at rest. Velocities are for the γ ray of 23.87 keV. The splitting has the sign of eQVzz, for the excited level's tabulated quadrupole moment Q of −132 mb (Stone, IAEA, INDC(NDS)-0833, 2021). A site's number counts its element's sites in the structure's order.", "The isomer shift is against CaSnO₃ or SnO₂, from the density at the nucleus by a straight line that is fitted to the measured shifts of 27 sites. How well it ranks similar crystals hasn't been tested.", "Spin–orbit coupling is left out, which can move the gradients at and beside Au, Sn and Bi. In our tests it moved some heavy elements' by next to nothing, and Bi's in Bi₂Se₃ by over half.", "The remaining notes are on the crystal's structure and ground state.", "r²SCAN puts grey tin, the reference for Sn, about 0.1 eV per atom too far below white tin, the metal (against the real difference in Mehl et al., arXiv:2010.07168). So a metal's formation energy can be about 0.1 eV too high for each Sn atom, as our fit to measured intermetallics also finds, with a wide scatter. That changes its energy above the hull only where elemental Sn is a competing phase."], "values": {"sites": {"Sn1": {"isomer_shift_mm_per_s": 2.19, "quadrupole_splitting_mm_per_s": 0.96, "Vzz_1e21_V_per_m2": -11.6, "asymmetry": 0, "Vzz_axis": "along c"}, "Sn2": {"isomer_shift_mm_per_s": 2.24, "quadrupole_splitting_mm_per_s": 1.13, "Vzz_1e21_V_per_m2": -13.6, "asymmetry": 0, "Vzz_axis": "along c"}, "Sn3": {"isomer_shift_mm_per_s": 2.2, "quadrupole_splitting_mm_per_s": -1.1, "Vzz_1e21_V_per_m2": 13.3, "asymmetry": 0.05, "Vzz_axis": "at right angles to c"}}, "mean_isomer_shift_mm_per_s": 2.21}, "structure": {"cell": {"a": 5, "c": 11.253}, "sites": [["Ba", "2g", 0, 0.5, 0.2566], ["Au", "1a", 0, 0, 0], ["Au", "2g", 0, 0.5, 0.6163], ["Sn", "1c", 0.5, 0.5, 0.5], ["Sn", "1d", 0, 0, 0.5], ["Sn", "2g", 0, 0.5, 0.8572], ["Bi", "1b", 0.5, 0.5, 0]], "relaxed_in": "r²SCAN", "starting_structure": "a calculated one from the Alexandria database"}, "ground_state": {"method": "r²SCAN", "program": "dft", "energy_above_hull_meV_per_atom": 56, "magnetic_order": "none"}, "notes_on_the_results": {"notes": ["By Löwdin's projections, Sn1's valence shell holds 1.55 s and 2.81 p electrons, of which the p orbital along the axis of Vzz holds 1.05 electrons, and the two across it 0.88 each on average; Sn2's valence shell holds 1.56 s and 2.77 p electrons, of which the p orbital along the axis of Vzz holds 1.05 electrons, and the two across it 0.86 each on average; Sn3's valence shell holds 1.52 s and 2.81 p electrons, of which the p orbital along the axis of Vzz holds 0.76 electrons, and the two across it 1.02 each on average. These counts move charge from anions to cations, so they compare only between sites with like neighbours, and to about 0.03 electron. In our tests such counts followed large changes of a gradient, but not always those of about 10%. In a few test crystals an s electron was worth about +3.6 mm/s of shift, and a p electron −0.4."]}, "run_times": {"this_property": ["r²SCAN single point with electric field gradients, 2 runs (10 atoms): 18 s (648 k-points) and 34 s (1,440 k-points) on 16 vCPUs (AMD EPYC).", "r²SCAN single point (10 atoms, 294 k-points): 67 s on 4 vCPUs (Intel Xeon).", "Together these used 18 vCPU-minutes."]}}